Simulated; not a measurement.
{"formula": "NaSbBr4", "space_group": "C2/c", "property": "one free layer's structure and bands, and the energy to peel it off the crystal", "method": {"name": "r²SCAN+rVV10, with HSE06 for the gap that is marked so", "program": "dft", "known_error": "In our tests its exfoliation energies lay within the wide scatter of measurements for three crystals and 35% under the one measurement for a fourth, the gaps of 11 monolayers were on average a fifth narrower than tunnelling spectra give on a substrate (which itself narrows them), and the ionisation energies of three dichalcogenides were within 0.15 eV of the usual values on a substrate, so that with the narrow gaps their affinities came out 0.4 to 0.6 eV too large, while wide-gap BN's ionisation energy was 1.5 eV too small. Those tests were all without HSE06."}, "notes": ["Here k is in the reciprocal vectors of the layer's cell.", "The layer's other figures leave out spin–orbit coupling.", "The shortest contact between the crystal's layers is Br–Br.", "The layer was relaxed with about 14 Å of vacuum between its images, keeping its symmetry, and wasn't tested for distortions or unstable vibrations. Its cell is converged to about 0.3% by its stress, with any steps made between relaxations in fixed cells.", "The space group and the ground state are the bulk crystal's, as are the sizes of the errors in the later notes, though their warnings about the method hold for the layer too.", "The remaining notes are on the crystal's structure and ground state.", "The gap of a halide in r²SCAN+rVV10 is typically 25 to 35% too narrow, by our tests.", "With spin–orbit coupling a gap in r²SCAN+rVV10 is usually too narrow, so it needn't be nearer the real one than the gap without."], "caution": "Some of these results are doubtful; see the notes after them.", "structure": {"free_layer": {"layer_group_in_its_standard_setting": "p112/a", "cell": {"a": 7.155, "b": 7.137, "gamma": 107.85}, "columns": ["element", "x", "y", "height_Å"], "atoms": [["Na", 0.75, 0.0, -1.279], ["Na", 0.25, 0.0, 1.279], ["Sb", 0.25, 0.5, -1.288], ["Sb", 0.75, 0.5, 1.288], ["Br", 0.0197, 0.2832, -3.059], ["Br", 0.4803, 0.7168, -3.059], ["Br", 0.0223, 0.7611, -0.975], ["Br", 0.4777, 0.2389, -0.975], ["Br", 0.5223, 0.7611, 0.975], ["Br", 0.9777, 0.2389, 0.975], ["Br", 0.5197, 0.2832, 3.059], ["Br", 0.9803, 0.7168, 3.059]], "relaxed_in": "r²SCAN+rVV10"}, "bulk_crystal": {"cell": {"a": 8.45, "b": 15.693, "c": 7.071, "beta": 125.51}, "sites": [["Na", "4e", 0, 0.0855, 0.25], ["Sb", "4e", 0, 0.5815, 0.25], ["Br", "8f", 0.206, 0.305, 0.7177], ["Br", "8f", 0.2362, 0.0597, 0.7614]], "relaxed_in": "r²SCAN+rVV10", "starting_structure": "a calculated one from the Alexandria database"}}, "values": {"exfoliation_energy_meV_per_Å2": 12.1, "exfoliation_energy_meV_per_atom": 49, "layer_band_gap_eV": 3.11, "layer_gap_is_direct": true, "layer_valence_top_at": "k = (0, 0.5)", "layer_conduction_bottom_at": "k = (0, 0.5)", "layer_band_gap_hse06_eV": 3.57, "layer_band_gap_with_spin_orbit_eV": 2.99, "layer_ionisation_energy_eV": 6.96, "layer_electron_affinity_eV": 3.85, "layer_magnetic_order": "none", "layer_thickness_between_outermost_nuclei_Å": 6.12, "layer_strain_when_freed_percent": {"least": -1.2, "greatest": 1.2}, "layer_spacing_in_the_crystal_Å": 7.85, "shortest_contact_between_layers_Å": 3.86}, "ground_state": {"method": "r²SCAN+rVV10", "program": "dft", "energy_above_hull_meV_per_atom": 19, "magnetic_order": "none"}, "notes_on_the_results": {"notes": ["Where the edges lie is less sure than the gap, since other valleys may come close.", "In HSE06, by the DFT code, at the same positions and without spin–orbit coupling, the layer's gap is 3.57 eV, direct or nearly so. The crystal's gap in HSE06 is 3.42 eV.", "In the DFT code's r²SCAN+rVV10, the layer's gap is 2.99 eV with spin–orbit coupling and 3.11 eV without."]}, "run_times": {"this_property": ["r²SCAN+rVV10 single point, 7 runs (12 atoms): from 13 s (4×4×4 k-mesh) to 23 s (16 k-points, cell with vacuum) on 4 vCPUs (AMD EPYC), summing to 1.9 min.", "r²SCAN+rVV10 single point, 2 runs (12 atoms, 4×4×4 k-mesh): 7 to 8 s each on 16 vCPUs (AMD EPYC).", "r²SCAN+rVV10 relaxation in a fixed cell, 6 runs (12 atoms, 16 k-points, cell with vacuum): from 9 s (4 steps) to 13 s (6 steps) on 16 vCPUs (AMD EPYC), summing to 69 s.", "r²SCAN+rVV10 single point with band energies, 4 runs (12 atoms, cell with vacuum): from 11 s (12 k-points, bands at 25 k-points) to 20 s (12 k-points, bands at 62 k-points) on 16 vCPUs, summing to 59 s.", "HSE06 single point with band energies (12 atoms, 9 k-points, bands at 3 k-points, cell with vacuum): 9 s on 32 vCPUs (AMD EPYC).", "HSE06 single point with band energies (12 atoms, 36 k-points, bands at 5 k-points): 19 s on 16 vCPUs (AMD EPYC).", "r²SCAN+rVV10+SOC single point with band energies, 2 runs (12 atoms, 9 k-points, cell with vacuum): 13 s (bands at 14 k-points) and 28 s (with a search for the band edges over many further k-points) on 16 vCPUs.", "Together these used 67 vCPU-minutes."]}}